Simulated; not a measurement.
{"formula": "NaTiP2O7", "space_group": "P2_1/c", "property": "band gap and magnetic moments under pressure", "method": {"name": "r²SCAN+U (U = 1.4 eV on Ti), from cells of slightly less and more volume with the shape and atoms relaxed, at 0 K", "program": "dft", "known_error": "In our tests of r²SCAN on nine mostly stiff crystals without moments, the gap's dE/d ln V was on average 1.0 eV from the measured one and its dE/dP 7 meV per GPa, though a soft crystal's error per GPa can be many times that, and those tests say nothing of a magnet's slopes."}, "notes": ["The remaining notes are on the crystal's structure and ground state.", "r²SCAN+U can choose the wrong magnetic order, or give one to a crystal that really has none.", "A U can give moments to a compound with one d electron that really has none, as it does the metal SrVO₃, and VO₂, whose ions really pair."], "caution": "Some of these results are doubtful; see the notes after them.", "structure": {"cell": {"a": 7.408, "b": 7.916, "c": 9.787, "beta": 111.8}, "sites": [["Na", "4e", 0.2158, 0.0216, 0.2108], ["Ti", "4e", 0.2392, 0.0082, 0.7508], ["P", "4e", 0.1729, 0.713, 0.9552], ["P", "4e", 0.4273, 0.2447, 0.0433], ["O", "4e", 0.036, 0.5836, 0.8552], ["O", "4e", 0.1284, 0.607, 0.3969], ["O", "4e", 0.1953, 0.704, 0.1154], ["O", "4e", 0.3172, 0.2171, 0.8796], ["O", "4e", 0.3218, 0.1356, 0.6059], ["O", "4e", 0.3742, 0.6578, 0.939], ["O", "4e", 0.4845, 0.0816, 0.132]], "relaxed_in": "r²SCAN+U (U = 1.4 eV on Ti)", "starting_structure": "a calculated one from the Materials Project"}, "values": {"gap_slope_with_pressure_meV_per_GPa": -4.3, "gap_slope_with_log_volume_eV": 0.3, "least_direct_gap_slope_with_log_volume_eV": 0.15, "log_moment_slope_with_log_volume": 0.06, "hydrostatic_bulk_modulus_GPa": 68.9}, "ground_state": {"method": "r²SCAN+U", "program": "dft", "energy_above_hull_meV_per_atom": 0, "band_gap_eV": 1.91, "magnetic_order": "ferromagnetic", "kind_of_order_is_decided_in_this_method": false}, "notes_on_the_results": {"notes": ["With 2% less and more volume (steps of 0.02 in ln V), and the shape and atoms relaxed, in the same magnetic order, the pressure changes by +1.47 and −1.29 GPa, which is a bulk modulus of 68.9 GPa. Each 1% of volume changes a by 0.22%, b by 0.60% and c by 0.12%, and the angles too.", "The r²SCAN+U gap changes by −2 meV when squeezed and by +10 meV when stretched, so dE/d ln V is 0.30 eV and dE/dP is −4.3 meV per GPa. The two sides differ, so that slope is rough.", "The least direct gap changes by +1 meV when squeezed and by +7 meV when stretched, so its dE/d ln V is 0.15 eV and its dE/dP is −2.2 meV per GPa. The two sides differ, so that slope is rough.", "The integral of the spin density's size, which is 0.10 μB per atom, changes by −0.09% when squeezed and by +0.13% when stretched, so d ln m/d ln V is 0.06. The net moment doesn't change.", "A slope of under 1 eV in the volume is within the method's error, so even its sign is unsure.", "The remaining notes are on the crystal's structure and ground state.", "The magnetic order is undecided, since the lowest states are too close to rank with confidence.", "The gap depends on the order: in r²SCAN+U and on the same k-points, another state, with opposed spins and no net moment, has a gap that is 0.12 eV wider."]}, "run_times": {"this_property": ["r²SCAN+U relaxation in a fixed cell, 9 runs (44 atoms, 72 k-points, spin-polarised): from 2.2 min (6 steps) to 4.3 min (8 steps) on 16 vCPUs, summing to 27 min.", "r²SCAN+U single point with band energies, 3 runs (44 atoms, 72 k-points, spin-polarised): from 48 s (bands at 34 k-points) to 68 s (bands at 49 k-points) on 16 vCPUs (AMD EPYC), summing to 3.0 min.", "Together these used 7.9 vCPU-hours."]}}